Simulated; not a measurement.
{"what": "Modifying a surface, as before an etch: H replaced by Cl, on Ge(111), with one H on each top Ge atom", "coverage": "3 exchanges in the cell, which is 2.4 per nm², or 1/3 for each (1×1) cell of the unreconstructed face", "series": "The coverage changes, through 1, 3, 6 and 9 in the cell.", "method": "Plane-wave PAW DFT in our DFT code, with a smooth cutoff centred on 570 eV, a Γ-centred 3×3 mesh, a dipole correction, and Gaussian smearing of 0.02 eV, extrapolated to zero. Slabs and gases were relaxed in r²SCAN+rVV10. RPBE, rev-vdW-DF2 and HSE06 are single points on the r²SCAN+rVV10 structures and lattice, and of those only rev-vdW-DF2 has dispersion. The cell keeps the untreated lattice, so a modified layer can be strained. Energies have no zero-point, thermal or spin–orbit terms, and none is a barrier. Each slab's energy had a search for lower electronic states, spin-polarised ones included (a lighter one in HSE06). Each gas is the lowest of a few shapes, in each functional's own lowest spin, which needn't be the measured ground state.", "starting_surface": "Ge₅₄H₁₈, over 124.7 Å². The slab was cut from the bulk crystal, with 3 bilayers and an H-capped back. The lowest bilayer and its H are held.", "search": "Basin hopping with short anneals, on the learned potentials PET-MAD-XS and PET-MAD-S (1.6), which have no spin, tried 7,474 structures, with the added atoms on the surface, in its bonds and beneath it. The lowest structures on like materials and with other added elements were also tried here, first on a learned potential. The surface's own atoms could move, but none was added or lost beyond the exchange, which fixes only the net composition. A structure didn't count if a molecule had come off (but for a hydride that hydrogen bonds hold), if two like added atoms had bonded, if one lay among the held atoms, or if it stood over 6 Å above the starting top. DFT calculated 5 of them and relaxed 4, with PET-MAD-S choosing the optimiser's steps. The lowest in this cell needn't be the real surface's form, nor one that it can reach.", "known_errors": "This kind's check against measurements passed for structures, and missed for energies and levels. In r²SCAN+rVV10, 25 bond lengths of adatoms on metals, Si and Ge were off by a mean 1.3% (0.03 Å), and the commonest site was right in all 30 layers, though for I on Ni(100) the lowest structure was a rebuilt one, and not the measured overlayer. It overbound H, O, Cl and I on metals by a mean 12% of the bond to the free atom (0.41 eV in 14 cases, against a mark of 8%), and by 28% in the four with a halogen. On those 14, rev-vdW-DF2 erred by 12% and RPBE by 5%. They take the lowest calculated coverage, which can be below the measured one. In r²SCAN+rVV10, eight changes of a work function, ionisation energy or electron affinity were off by a mean 38% (0.51 eV, against a mark of 25%), and 11 of 12 measured signs were right. The largest error was 87% (2.6 eV), for O on diamond, where the search found a rebuilt layer that the real surface needn't have. No binding energy was checked on a semiconductor. Against nine measured enthalpies of reactions among main-group gases, the bare electronic energies were off by a mean 2% (0.16 eV) in r²SCAN+rVV10, 8% in RPBE, 5% in rev-vdW-DF2 and 2% in HSE06. Against four of tungsten's fluorides, which also lack spin–orbit coupling, r²SCAN+rVV10 overbound by a mean 7% (0.9 eV). Removal energies haven't been checked against measurements, and aren't etch rates. They can jump by several eV between coverages, with how well the hole heals. Of about 1,600 whose remaining atoms another calculation also reached, a fifth were over 10% lower with the rest in its lowest known form. RPBE's removal energies can be far below the others'. In one test each on Si, TiN and HfO₂, relaxing the slabs in RPBE at its own volume raised them by 1, 5 and 19% (up to 0.65 eV), which closed under a fifth of that difference. A second search, twice as hard and from another seed, ended over 0.05 eV a cell above or below the first in 3 of 78 plain overlayers, and in 33 of 76 rebuilt layers. Those 33 differed by a median 3% of the mean reaction energy (0.04 eV), and four by over 10%. On the same structures and one k-point, VASP differed from our DFT code by a mean 0.7% in both 173 reaction energies (0.01 eV) and 100 removal energies (0.03 eV).", "lowest_structure_in_r²SCAN+rVV10": "The added atoms lie on the surface, and break none of its back bonds.", "reaction_energies_eV (negative is downhill)": [{"reaction": "H(surface) + HCl(g) → Cl(surface) + H₂(g)", "mean_from_the_starting_surface": {"r²SCAN+rVV10": -0.73, "RPBE": -0.55, "rev-vdW-DF2": -0.76, "HSE06": -0.53}, "methods_on_its_sign": "they agree", "mean_from_1_to_3_in_the_cell": {"r²SCAN+rVV10": -0.72, "RPBE": -0.54, "rev-vdW-DF2": -0.75, "HSE06": -0.52}}, {"reaction": "H(surface) + 1/2 Cl₂(g) → Cl(surface) + 1/2 H₂(g)", "mean_from_the_starting_surface": {"r²SCAN+rVV10": -1.69, "RPBE": -1.46, "rev-vdW-DF2": -1.62, "HSE06": -1.51}, "methods_on_its_sign": "they agree"}], "taking_off_an_atom": {"about": "The energy to take one atom of the surface into the gas, alone or with ligands from within 5 Å. PET-MAD-S ranked up to 12 unlike atoms that have enough within that reach, mostly with only their own and the nearest others, and DFT relaxed what the easiest of those left behind. That had no further search, so each value is an upper bound on its reaction's energy in this cell. A lone atom was taken from a modified site. Bonds and moves are net changes, since a like atom can drop into the hole. Only these products were tried.", "from_this_surface": [{"leaves_as": "GeCl(g)", "its_unpaired_electrons_in_r²SCAN+rVV10": 1, "energy_eV": {"r²SCAN+rVV10": 5.01, "RPBE": 3.46, "rev-vdW-DF2": 4.13, "HSE06": 4.79}, "methods_on_the_sign": "they agree", "bonds_cut": {"Ge–Ge": 3}, "its_ligands": "It had 1 of its 1 ligand already.", "atoms_tried": 3, "largest_move_of_the_rest_Å": 0.2, "doubts": ["Some of these results are doubtful; see the notes after them."], "notes_on_the_results": {"doubts": ["It has little or no gap in r²SCAN+rVV10, and the mesh was chosen for a slab with one."]}}, {"leaves_as": "GeCl₂(g)", "its_unpaired_electrons_in_r²SCAN+rVV10": 0, "energy_eV": {"r²SCAN+rVV10": 4.86, "RPBE": 2.95, "rev-vdW-DF2": 3.64, "HSE06": 4.61}, "methods_on_the_sign": "they agree", "bonds_cut": {"Ge–Ge": 3, "Ge–H": 1, "Ge–Cl": 2}, "net_bonds_gained_by_the_rest": {"Ge–H": 1}, "its_ligands": "It had none of its 2 ligands, and took 2 from other atoms.", "atoms_tried": 1, "largest_move_of_the_rest_Å": 2.09, "doubts": ["Some of these results are doubtful; see the notes after them."], "notes_on_the_results": {"doubts": ["It has little or no gap in r²SCAN+rVV10, and the mesh was chosen for a slab with one.", "In HSE06 the program warned of: unconfirmed state."]}}], "from_the_starting_surface": [{"leaves_as": "GeH(g)", "its_unpaired_electrons_in_r²SCAN+rVV10": 1, "energy_eV": {"r²SCAN+rVV10": 5.63, "RPBE": 4.2, "rev-vdW-DF2": 4.74, "HSE06": 5.51}, "methods_on_the_sign": "they agree", "bonds_cut": {"Ge–Ge": 3}, "its_ligands": "It had 1 of its 1 ligand already.", "atoms_tried": 2, "largest_move_of_the_rest_Å": 0.19, "doubts": ["Some of these results are doubtful; see the notes after them."], "notes_on_the_results": {"doubts": ["It has little or no gap in r²SCAN+rVV10, and the mesh was chosen for a slab with one."]}}]}, "the_modified_layer": {"about": "All in r²SCAN+rVV10, as means over each group. For the surface's own atoms, two numbers are the values before and after the modification. Bonds are judged by distance. A back bond joins two of the starting surface's atoms, other than H and terminal groups, and counts as broken once it's 25% longer or another atom has gone into it. ICOHP (more negative for a stronger covalent bond, and not a bond energy) and the bond order ICOBI come from our DFT code's own, still provisional projection, and compare only between bonds of the same elements. Bader's charges are left out where their basins are in doubt. Löwdin's depend on the projection, and show only trends.", "added_atoms": [{"atoms": "3 Cl, bonded to 1 Ge", "height_over_those_Å": 2.19, "Bader_charge_e": -0.57, "Löwdin_charge_e": -0.27, "Cl–Ge": {"length_Å": 2.192, "ICOHP_eV": -5.95, "ICOBI": 0.84}}], "lowest_and_highest_added_atom_over_the_starting_top_Å": [0.58, 0.58], "mean_distance_to_the_nearest_like_added_atom_Å": {"Cl": 6.93}, "the_surface's_atoms": [{"atoms": "3 Ge, bonded to 1 Cl of the added atoms", "rise_Å": -0.07, "Bader_charge_e": [0.31, 0.46], "change_of_Löwdin_charge_e": 0.22, "back_bonds_an_atom": {"before": 3.0, "kept": 3.0}, "kept_back_bonds": {"to": "Ge", "length_Å": [2.438, 2.441], "ICOHP_eV": [-5.29, -5.28], "ICOBI": [0.904, 0.869]}}], "broken_back_bonds_in_the_cell": 0}, "levels_eV": {"about": "The edges are the highest filled and lowest empty levels on the mesh, from the vacuum over the top face. The whole slab's are often states of its untreated back, so the upper half's take only levels with a third or more of their weight above about the starting slab's middle, and can jump by 1 eV or more as a level crosses that share. They are a thin slab's, which may be surface states, and aren't the bulk's ionisation energy or electron affinity.", "edges": {"r²SCAN+rVV10": {"before": {"whole_slab": [-4.54, -3.73], "upper_half": [-4.54, -3.73]}, "after": {"whole_slab": [-5.37, -4.58], "upper_half": [-5.37, -4.58]}}, "HSE06": {"before": {"whole_slab": [-4.7, -3.52], "upper_half": [-4.7, -3.52]}, "after": {"whole_slab": [-5.56, -4.4], "upper_half": [-5.56, -4.4]}}}, "rise_of_the_vacuum_level_over_the_held_atoms'_potential": {"r²SCAN+rVV10": 0.85, "RPBE": 0.82, "rev-vdW-DF2": 0.81, "HSE06": 0.88}}, "other_structures": {"others_that_r²SCAN+rVV10_relaxed_to_within_0.01_to_0.2_eV_a_cell": 2, "some_with_other_sites_or_bonds (which needn't be the next lowest)": [{"r²SCAN+rVV10_energy_above_this_one_eV_a_cell": 1.34, "added_atoms": "3 Cl bonded to 1 Ge. Broken bonds of the surface's own: 1."}]}, "structure": {"about": "Relaxed in r²SCAN+rVV10, in Cartesian Å, and without its 45 deepest atoms.", "cell": [[12.0, 0.0, 0.0], [-6.0, 10.392, 0.0], [0.0, 0.0, 30.0]], "added": ["Cl 0.00 6.93 12.96", "Cl 6.00 10.39 12.96", "Cl 6.00 3.46 12.96"], "others": ["H 2.00 10.39 12.40", "H -4.00 6.93 12.40", "H 10.00 3.46 12.40", "H 2.00 3.46 12.40", "H -2.00 10.39 12.40", "H 4.00 6.93 12.40", "Ge 4.00 6.93 10.87", "Ge 2.00 10.39 10.87", "Ge -4.00 6.93 10.87", "Ge -2.00 3.46 10.87", "Ge -2.00 10.39 10.87", "Ge 2.00 3.46 10.87", "Ge -6.00 10.39 10.76", "Ge 0.00 6.93 10.76", "Ge 6.00 3.46 10.76", "Ge 2.02 8.10 10.05", "Ge 6.00 8.06 10.05", "Ge 8.02 4.63 10.05", "Ge 2.02 1.17 10.05", "Ge 0.00 4.59 10.05", "Ge 6.00 1.13 10.05", "Ge 3.98 4.63 10.05", "Ge 9.98 1.17 10.05", "Ge -2.02 8.10 10.05"]}, "second_search": {"method": "A random sample of series was searched again, twice as hard and from another seed, with the same DFT. The rest of this record is the first search's.", "lowest_structure_in_r²SCAN+rVV10": "The added atoms lie on the surface, and break none of its back bonds.", "mean_energy_of H(surface) + HCl(g) → Cl(surface) + H₂(g), eV": {"r²SCAN+rVV10": -0.73, "RPBE": -0.55, "rev-vdW-DF2": -0.76}, "rise_of_the_vacuum_level_eV": {"r²SCAN+rVV10": 0.85, "RPBE": 0.82, "rev-vdW-DF2": 0.81}}, "run_times": ["r²SCAN+rVV10 relaxation of the starting surface in our DFT code, with other functionals' single points (72 atoms): 608 s on 16 vCPUs (AMD EPYC).", "r²SCAN+rVV10 relaxations of a gas in our DFT code, with other functionals' single points, 6 runs (2 to 3 atoms): 29 to 582 s each on 8 vCPUs (AMD EPYC).", "relaxations with the treatment undone, on the learned potential PET-MAD-S (1.6): 71 s on 16 vCPUs (Intel Xeon).", "r²SCAN+rVV10 relaxations of the surfaces that products leave behind, in our DFT code, with other functionals' single points, 2 runs (70 atoms): 3,005 to 8,736 s each on 16 vCPUs (AMD EPYC).", "HSE06 single points in our DFT code, from r²SCAN+rVV10's states (70 atoms): 98 s on one H200.", "a look for atoms to remove, on the learned potential PET-MAD-S (1.6), 2 runs: 15 to 20 s each on 16 vCPUs (AMD EPYC, Intel Xeon).", "basin hopping on the learned potentials PET-MAD-XS and PET-MAD-S (1.6), 4 runs (72 atoms): 718 to 1,664 s each on 16 vCPUs (AMD EPYC, Intel Xeon).", "r²SCAN+rVV10 relaxations of a coverage's candidates in our DFT code, with other functionals' single points, 2 runs (72 atoms): 1,508 to 1,511 s each on 16 vCPUs (AMD EPYC).", "relaxations with a learned potential, and not DFT, 3 runs (72 atoms): 1 s each on one shared H100.", "HSE06 single points in our DFT code, from r²SCAN+rVV10's states (70 atoms): 160 s on one H100."]}